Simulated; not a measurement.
{"formula": "Ni2Rh4IrPt", "space_group": "P4/mmm", "property": "magnetic ground state among collinear orders", "method": {"name": "r²SCAN", "program": "dft", "known_error": "On metals of V to Ni other than oxides and halides in our tests, it told rightly whether a magnet has a net moment or is an antiferromagnet in 82 of 96, made strong magnets' net moments 14% too large on average, and gave moments to 13 of 22 that have no magnetic order. Its competing phases and elements may have used any of our builds. Put on one zero, their energies agreed within 0.13 meV per atom in nine of ten, but about one magnetic run in fifty ended in another state."}, "notes": ["The moments are spins alone, and a site's is that within a sphere whose radius is about 0.4 of its atom's shortest bond.", "A label such as Ni1 counts that element's sites, in the structure's order.", "The values with spin–orbit coupling rest on a further run, with no atom moved and the spins started along c. All the others leave it out.", "Moments that are too large can reverse the polarisation's sign, as they do in iron.", "In our tests r²SCAN made most magnetic metals' net moments too large, a few by over half. A weak moment can be several times too large, and even a large one may not be real."], "caution": "Some of these results are doubtful; see the notes after them.", "structure": {"cell": {"a": 3.757, "c": 7.561}, "sites": [["Ni", "1a", 0, 0, 0], ["Ni", "1d", 0.5, 0.5, 0.5], ["Rh", "4i", 0, 0.5, 0.255], ["Ir", "1b", 0, 0, 0.5], ["Pt", "1c", 0.5, 0.5, 0]], "relaxed_in": "r²SCAN", "starting_structure": "a calculated one from the Alexandria database"}, "values": {"magnetic_order": "ferromagnetic", "kind_of_order_is_decided_in_this_method": true, "net_moment_μB_per_formula_unit": 3.96, "magnetisation_T": 0.43, "site_moments_μB": {"Ni1": 0.96, "Ni2": 0.96, "Rh": 0.41, "Ir": 0.32, "Pt": 0.26}, "spin_polarisation_at_fermi_level_percent": -14, "with_spin_orbit": {"sizes_of_spin_moments_μB": {"Ni": 0.9, "Rh": 0.35, "Ir": 0.29, "Pt": 0.2}, "net_spin_moment_μB_per_formula_unit": 3.52}, "without_it_on_the_same_k_points": {"sizes_of_spin_moments_μB": {"Ni": 0.92, "Rh": 0.36, "Ir": 0.32, "Pt": 0.21}, "net_spin_moment_μB_per_formula_unit": 3.62}, "list_of_orders": [{"order": "parallel spins", "energy_meV_per_magnetic_atom": 0}, {"order": "spins opposed in half of the Ni1–Ni1 pairs at 3.76 Å (0.1 μB on Rh)", "energy_meV_per_magnetic_atom": 43}, {"order": "spins opposed in half of the Ni1–Ni1 pairs at 3.76 Å (0.6 to 0.9 μB on Ni and no moment on Rh)", "energy_meV_per_magnetic_atom": 57}, {"order": "spins opposed in all of the Ni1–Ni1 pairs at 3.76 Å (0.7 μB on Ni and no moment on Rh)", "energy_meV_per_magnetic_atom": 67}]}, "ground_state": {"method": "r²SCAN", "program": "dft", "energy_above_hull_meV_per_atom": 35}, "notes_on_the_results": {"notes": ["By their coarse meshes of k-points, the list's energies can be several meV off.", "The polarisation is averaged over about 0.1 eV, and is negative since it favours the minority spin.", "This is the lowest state found from 15 collinear starts. The list's distances and energies, per Ni, are from rougher runs with fewer k-points, on the structure relaxed from parallel spins. The list leaves out further states, from +73 up."]}}